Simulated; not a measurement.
{"film": "amorphous Ga–Zn oxide (Ga:Zn = 1:5)", "defect": "a proton", "series": "Protons in whole cells of amorphous In–Ga–Zn oxides, from film to film", "method": "Plane-wave PAW DFT in our DFT code, at the one k-point (¼, ¼, ¼) and at the film's own fixed lattice. r²SCAN found the structures, with the middle of a smooth cutoff at 330 eV in the searches and then at 540 eV. HSE06, DD-PBE0 and HISS are single points at those structures, at 510 eV. DD-PBE0 has 1/ε∞ = 0.288 of exact exchange, by the film's calculated ε∞, and HISS is a double range-separated hybrid. An even number of electrons was relaxed without spin, and then tested for a lower magnetic state in r²SCAN, but not in the hybrids. \"HSE06, relaxed\" has each structure converged again in HSE06. The search alone was at the k-point (½, ½, ½). A site is named by the metals about its O in the perfect film. The proton was relaxed from three starts on every O, and from more on the lower ones, with no anneal of the film. The hydride was relaxed in holes throughout the cell, and again about the lowest. A minimum or a hop wasn't kept if its atoms that move over 0.5 Å are 20 or more, and form a chain across the cell, and so join their own images. A glass can relax for good when it's disturbed. So at low or limiting minima the defect was undone and the film relaxed, and any gain of over 0.05 eV was added back there, and at each minimum that is nearer to that film than to the first. That test can miss a gain, so a low site may still owe some of its depth to one. It can also find a gain that a form hadn't taken, which puts that form too high. H⁻ was also searched at a few single sites of the same cell, at (¼, ¼, ¼) and with its hops. The lowest of those forms count too where, after tests for a chain and for a gain, they lie clearly under the others in r²SCAN or in a hybrid's single point. At −1, H was also searched throughout the cell as a hydroxyl beside two electrons that metals trap, mostly by drawing two metals together as the O between them made way. That search was at (¼, ¼, ¼), and passed over any form whose undoing left the glass itself lower. Each such form has its own correction for images. It had no hops, so how fast it arises is unknown. Hops between those minima were then tried in rounds, the likeliest to carry the flow first, by nudged elastic bands or from guessed saddles, and each saddle was converged and relaxed down both sides. It gets the lesser of their gains, and lies no lower than either. A converged elastic band also joins its own ends, at its top, and a low one that failed to was run longer, with twice the images. A band can step over a narrow saddle or a gain, or pass through a minimum or a hop that spans the cell, and so may join its ends too low. The search paired only minima whose O lie within 3.5 Å in the perfect film, and tried at most two hops between two O. But the film can shift two O together, so a last stage also allowed pairs whose O lie further apart, and any hop that was guessed to be low. It tried those that were likely to lower the way across, in up to six rounds. The long-range barrier is the top of the lowest way that was found from a site to its own periodic image, over the cell's lowest site, without the zero-point energy. The diffusivity D is that of one defect in equilibrium on the whole periodic network, as the mean of three axes. The search aims at the lowest way in any direction, so D is often that of one channel, which repeats from cell to cell. Rates are from harmonic transition-state theory with quantum modes and no thermal expansion, times Skodje and Truhlar's tunnelling factor for a parabolic barrier. A prefactor is one saddle's rate divided by exp(−barrier/kT), so it includes the zero-point energy, which the barrier leaves out. Every method's rate has r²SCAN's prefactor, in which any other mode within 15 cm⁻¹ of zero counts as 15. The modes are the whole cell's, at the search's settings. A site's share of the time includes its vibrations' free energy, and a rate from the lowest site counts only for that site's share. Only the sites and saddles that matter most were converged at 540 eV, and have their own hybrids and modes. The rest keep the search's energies, moved as those moved on average, though a hybrid can reorder them by a few tenths of an eV. A linear fit of ours, of the hybrids' energies to interatomic distances, then picked any further minima of charge +1 that a hybrid might put under the lowest, and up to three of those were converged too. One was passed over if it lay in another relaxed film, or if its own or a neighbour's undoing showed a gain in r²SCAN, or by that fit one of over half its depth in a hybrid. No value is the fit's. It also picked saddles to converge, where their assumed heights made a hybrid's way across seem too low or too high. A step's free energy is never taken as lower than that of either end. Where unconverged minima more than halved D in that way, the weightiest were converged too. A missed hop would make D too low, and a missed deeper site too high. A real film also has rarer and deeper sites than one cell, and other defects that trap, so fewer defects should move more slowly there. A formation energy has the Fermi level at the same method's conduction edge, with the atoms at rest, counts O from ½O₂ and H from ½H₂, and has Kumagai and Oba's correction for a charge's images, as the mean over the cell's converged structures at that charge. The level is the Fermi level at which the lowest forms that were found at the two charges tie, wherever they lie in the cell. It's counted from that edge, so one in the gap is negative. D at the edge is for the Fermi level at the conduction edge, if the proton freely becomes the cell's lowest hydride or, where that was searched, its lowest hydroxyl beside two trapped electrons, which are assumed not to move. It counts H's own three modes in each. A hydride can in fact hop, which may raise it by several decades where the (+1/−1) level is in the gap, while a lower form at −1 would lower it. In, Ga and Zn count as bonded to O within 2.65, 2.35 and 2.5 Å, and to H within 2.45, 2.2 and 2.25. A bond to O is broken or made if it passes that by 0.15 Å on both sides.", "film's_making": "The film is modelled by 7 cubic, periodic and stoichiometric cells of 150 atoms, with no surface and no hydrogen of their own. A learned potential cooled each from a melt, at 30 K/ps from 1,900 to 700 K, at no pressure. Most compositions were cooled more slowly, but those like this one then tend to crystallise. 1 more of this film's cells was dropped for beginning to crystallise. r²SCAN relaxed the cells to zero pressure, though a cube keeps a shear stress of about 1 GPa, and aged them: it put a vacancy (neutral, and +2) or a proton at each O, or a hydride beside each metal atom, relaxed, undid that and relaxed again, and kept any form that was over 0.04 eV lower with no O–O or metal–metal bond. A wider search can still find lower ones. A sputtered or ALD film isn't made so, and its structure may differ.", "known_errors": "In six cells of different compositions, r²SCAN's search went on with more starts at every O and about 70% more hops, but within its limits on which minima it pairs. That moved the barrier by at most 0.04 eV (3%), and D at 300 °C by at most 0.4 of a decade. An anneal by a learned potential, of 32 ps at up to 900 K, then led to a deeper site in two, by 0.12 and 0.18 eV (9 and 15% of the barrier, and about a decade in D), or in all six, by up to 0.5, if changes that span the cell count. In 14 cells the lowest site and the two weightiest saddles were converged again in a cell eight times as large, in r²SCAN at the lower cutoff and with no new search. The heights of 27 saddles moved by 0.12 eV (root mean square; 9% of the mean barrier), and by up to 0.3, while 1 didn't converge. None of those cells was of lowered density. Some of a site's depth in a hybrid may be a gain of the film's that r²SCAN lacks. The remaining tests were of single hops in such films. At the full cutoff and with opposite finite differences, 12 hops' r²SCAN prefactors moved by 0.08 of a decade (root mean square; 20%), but the harmonic approximation itself wasn't tested. At the same structures, 31 r²SCAN barriers differed in VASP by 0.05 eV (root mean square; 6%). Against the RPA at the same structures, 36 barriers of defects with H were on average 12% lower in r²SCAN, and 7 to 8% in HSE06 and DD-PBE0, while HISS's scattered by 12%. For 24 of bare vacancies, the root mean square difference was 5% in HSE06 and DD-PBE0, 10% in r²SCAN and 14% in HISS.", "lab_check": "For H⁺ in crystalline In₂O₃, HSE06's diffusivity at 450 °C was 6 times the measured one, within our bar of 30 times, but its activation energy was 44% (0.21 eV) too high, which misses our bar of 25%. In amorphous InGaZnO₄, HSE06's diffusivity (a geometric mean of eight cells) was off from four measured ones by a factor of 12 (from the logarithms' root mean square), within the bar of 30, being about 12 times too low at 100 °C and 19 times too high at 400. Its activation energy was 54% (0.44 eV) over the slope through those four, which misses the bar of 25%, and the other methods' were 46 to 68% over. The search was widened after the first comparison, in which HSE06 had a factor of 14 and 61%. The four are from one study, by way of a later paper's figure, of films rich in H whose ratio we took to be 1:1:1, and don't lie on one line: deuterium's slope up to 200 °C is 0.89 eV, and H's from 300 °C is 1.29. In crystalline ZnO, where we set no bar as measured slopes disagree, HSE06's diffusivity at 300 °C was about 85 times two measured ones, which traps may lower. Models of films' anneals and transistors' drift that were built on like calculations have missed their tests against measurements.", "cell": {"name": "cell 3", "atoms": "Ga12 Zn60 O78", "side_Å": 12.41, "film's_density_g/cm³": 5.27, "defects_per_cm³": "5e+20"}, "search": "360 relaxations and 360 tried hops gave 289 minima and 239 saddles that were kept. Of those, 7 sites and 12 tops were converged at 540 eV and kept, which in r²SCAN at 300 °C have 89% of the defect's time and 77% of the resistance. The main ones are given.", "lowest_sites": [{"site": "O 94 (Zn3)", "hydrogen": [{"nearest_O_Å": 0.967, "next_O_Å": 2.11, "between_those_O_Å": 2.63, "nearest_O's_metals": "Zn at 1.98 Å (4 O), Zn at 1.98 Å (4 O), Zn at 2.04 Å (4 O)", "Bader_charge_e": 0.6}], "film's_change": {"furthest_move": "O by 0.47 Å"}, "over_the_lowest_eV": {"r²SCAN": 0.0, "HSE06": 0.0, "DD-PBE0": 0.01, "HISS": 0.06, "HSE06, relaxed": 0.0}, "share_of_the_defect's_time_in_r²SCAN": {"100 °C": "37%", "400 °C": "17%"}}, {"site": "O 94 (Zn3)", "hydrogen": [{"nearest_O_Å": 0.967, "next_O_Å": 2.1, "between_those_O_Å": 2.62, "nearest_O's_metals": "Zn at 1.97 Å (4 O), Zn at 1.99 Å (4 O), Zn at 2.03 Å (4 O)", "Bader_charge_e": 0.6}], "film's_change": {"furthest_move": "O by 0.50 Å", "bonds_broken": "1 Zn–O"}, "over_the_lowest_eV": {"r²SCAN": 0.02, "HSE06": 0.0, "DD-PBE0": 0.0, "HISS": 0.0, "HSE06, relaxed": 0.0}, "share_of_the_defect's_time_in_r²SCAN": {"100 °C": "28%", "400 °C": "19%"}}], "lowest_way_across_in_r²SCAN": {"steps": 16, "sites": "O 119 (GaZn2), O 123 (Zn4), O 83 (Zn4), O 120 (GaZn3), O 132 (GaZn2), O 94 (Zn3), O 119 (GaZn2)"}, "limiting_steps": [{"step": "the proton turns on its O", "top": "a saddle", "sites": ["GaZn2"], "H_moves_Å": 2.44, "film's_change": {"furthest_move": "O by 0.55 Å", "move_over_0.5_Å": "1 O"}, "hydrogen": [{"nearest_O_Å": 0.964, "next_O_Å": 2.45, "between_those_O_Å": 3.21, "nearest_O's_metals": "Ga at 1.87 Å (4 O), Zn at 1.97 Å (4 O)", "Bader_charge_e": 0.56}], "atoms_within_3.5_Å_of_the_moving_H_xyz": "H 0.00 0.00 0.00; O -0.61 -0.73 0.15; Zn 0.50 2.08 0.54; Zn -0.14 -1.87 -1.38; Ga -2.19 -0.14 0.95; O -0.13 2.16 -1.15; O 1.13 -0.72 -2.45; O 1.05 1.53 2.14; Zn 1.59 1.18 -2.15; O 2.86 0.94 -0.13; O -2.57 1.62 0.62; Zn 0.21 0.17 3.25; O -1.83 -0.35 2.75; Zn -2.07 2.55 -1.04", "imaginary_wavenumber_cm⁻¹": 400, "over_the_lowest_site_eV": {"r²SCAN": 0.97, "HSE06": 1.08, "DD-PBE0": 1.13, "HISS": 1.29, "HSE06, relaxed": 1.08}, "prefactor_from_r²SCAN's_lowest_site_THz": {"100 °C": 560.0, "200 °C": 490.0, "300 °C": 460.0, "400 °C": 440.0}, "share_of_the_network's_resistance_in_r²SCAN": {"100 °C": "46%", "400 °C": "13%"}}, {"step": "the proton moves to another O", "top": "a saddle", "sites": ["Zn3", "GaZn2"], "H_moves_Å": 1.71, "film's_change": {"furthest_move": "O by 0.85 Å", "move_over_0.5_Å": "2 O"}, "hydrogen": [{"nearest_O_Å": 1.191, "next_O_Å": 1.26, "between_those_O_Å": 2.38, "nearest_O's_metals": "Zn at 1.90 Å (4 O), Zn at 1.94 Å (4 O), Zn at 1.97 Å (4 O)", "Bader_charge_e": 0.61}], "atoms_within_3.5_Å_of_the_moving_H_xyz": "H 0.00 0.00 0.00; O 0.64 0.80 0.62; O -0.85 -0.30 -0.88; Zn 0.37 1.60 -1.08; Zn -0.21 0.37 2.32; Ga -2.49 0.15 -0.18; O -2.24 -0.07 1.65; Zn -0.48 -1.40 -2.42; Zn 2.55 1.24 0.75; O 2.50 1.31 -1.26; O 0.67 -1.14 2.97", "imaginary_wavenumber_cm⁻¹": 926, "over_the_lowest_site_eV": {"r²SCAN": 0.92, "HSE06": 0.98, "DD-PBE0": 1.01, "HISS": 1.11, "HSE06, relaxed": 0.98}, "prefactor_from_r²SCAN's_lowest_site_THz": {"100 °C": 660.0, "200 °C": 270.0, "300 °C": 150.0, "400 °C": 110.0}, "share_of_the_network's_resistance_in_r²SCAN": {"100 °C": "8%", "400 °C": "24%"}}, {"step": "the proton turns on its O", "top": "a saddle", "sites": ["Zn3"], "H_moves_Å": 2.5, "film's_change": {"furthest_move": "O by 0.55 Å", "move_over_0.5_Å": "1 O"}, "hydrogen": [{"nearest_O_Å": 0.96, "next_O_Å": 2.65, "between_those_O_Å": 3.49, "nearest_O's_metals": "Zn at 1.93 Å (4 O), Zn at 1.99 Å (4 O)", "Bader_charge_e": 0.53}], "atoms_within_3.5_Å_of_the_moving_H_xyz": "H 0.00 0.00 0.00; O -0.88 0.38 0.09; Zn 1.49 -1.29 -0.91; Zn -0.94 1.30 1.79; O 2.53 0.48 -0.66; Zn -2.57 -0.52 -0.46; O 0.42 -2.84 -0.49; O 0.85 -0.80 -2.70; Zn -0.88 0.14 -2.93; O 2.44 -1.70 0.82; Ga -0.98 -2.88 0.72; O -0.53 -2.21 2.34; O 0.40 0.80 3.20; Zn 1.39 -2.08 2.42", "imaginary_wavenumber_cm⁻¹": 376, "over_the_lowest_site_eV": {"r²SCAN": 0.93, "HSE06": 1.0, "DD-PBE0": 1.03, "HISS": 1.14, "HSE06, relaxed": 1.0}, "prefactor_from_r²SCAN's_lowest_site_THz": {"100 °C": 140.0, "200 °C": 130.0, "300 °C": 120.0, "400 °C": 120.0}, "share_of_the_network's_resistance_in_r²SCAN": {"100 °C": "15%", "400 °C": "8%"}}, {"step": "the proton moves to another O", "top": "a saddle", "sites": ["GaZn3", "Zn4"], "H_moves_Å": 1.98, "film's_change": {"furthest_move": "O by 0.63 Å", "move_over_0.5_Å": "2 O", "bonds_broken": "1 Zn–O"}, "hydrogen": [{"nearest_O_Å": 1.214, "next_O_Å": 1.23, "between_those_O_Å": 2.39, "nearest_O's_metals": "Ga at 1.86 Å (4 O), Zn at 2.03 Å (4 O), Zn at 2.23 Å (4 O)", "Bader_charge_e": 0.61}], "atoms_within_3.5_Å_of_the_moving_H_xyz": "H 0.00 0.00 0.00; O 0.57 -1.06 -0.12; O -0.65 0.87 0.58; Zn -1.28 -0.97 1.10; Zn 0.78 2.11 0.04; Ga 2.14 -1.20 0.86; O 0.59 1.95 -1.95; O -2.54 -1.75 -0.08; Zn -2.43 1.79 0.64; Zn 0.59 0.16 3.09; O -0.56 -1.39 2.79; Zn 0.75 -3.04 -0.52; O 2.67 1.92 0.33; Ga -1.21 2.11 -2.39", "imaginary_wavenumber_cm⁻¹": 942, "over_the_lowest_site_eV": {"r²SCAN": 0.96, "HSE06": 1.03, "DD-PBE0": 1.1, "HISS": 1.28, "HSE06, relaxed": 1.03}, "prefactor_from_r²SCAN's_lowest_site_THz": {"100 °C": 1800.0, "200 °C": 580.0, "300 °C": 290.0, "400 °C": 180.0}, "share_of_the_network's_resistance_in_r²SCAN": {"100 °C": "2%", "400 °C": "7%"}, "sets_the_barrier_in": ["HISS"]}, {"step": "the proton turns on its O", "top": "a saddle", "sites": ["GaZn2"], "H_moves_Å": 1.23, "film's_change": {"furthest_move": "Zn by 1.20 Å", "move_over_0.5_Å": "3 Zn and 1 O", "bonds_broken": "3 Zn–O", "bonds_made": "2 Zn–O"}, "hydrogen": [{"nearest_O_Å": 0.978, "next_O_Å": 1.93, "between_those_O_Å": 2.85, "nearest_O's_metals": "Ga at 1.85 Å (4 O), Zn at 1.94 Å (4 O)", "Bader_charge_e": 0.6}], "atoms_within_3.5_Å_of_the_moving_H_xyz": "H 0.00 0.00 0.00; O -0.72 -0.52 -0.42; O 0.75 1.42 1.06; Ga -2.34 0.07 0.26; Zn 0.26 2.41 -0.39; Zn -0.23 -1.50 -2.02; Zn 0.03 0.36 2.54; O -2.04 -0.14 2.07; O -0.53 2.27 -2.01; Zn 2.65 1.34 1.18; O 3.00 1.10 -0.79; O 1.09 -0.49 -3.15; O -2.90 1.77 -0.12", "imaginary_wavenumber_cm⁻¹": 72, "over_the_lowest_site_eV": {"r²SCAN": 0.95, "HSE06": 1.01, "DD-PBE0": 1.07, "HISS": 1.21, "HSE06, relaxed": 1.02}, "prefactor_from_r²SCAN's_lowest_site_THz": {"100 °C": 20.0, "200 °C": 19.0, "300 °C": 18.0, "400 °C": 17.0}, "share_of_the_network's_resistance_in_r²SCAN": {"100 °C": "3%", "400 °C": "1%"}, "sets_the_barrier_in": ["r²SCAN", "HSE06", "DD-PBE0", "HSE06, relaxed"]}], "long-range_barrier_eV": {"r²SCAN": 0.95, "HSE06": 1.01, "DD-PBE0": 1.07, "HISS": 1.28, "HSE06, relaxed": 1.02}, "its_range_across_methods": {"eV": 0.33, "percent_of_their_mean": 31}, "that_barrier_plus_the_lowest_site's_formation_energy_eV": {"r²SCAN": 0.1, "HSE06": 0.38, "DD-PBE0": 0.83, "HISS": 0.8, "HSE06, relaxed": 0.39}, "level_(+1/−1)_between_the_lowest_forms,_with_H⁻_alone_at_−1,_from_the_conduction_edge_eV": {"r²SCAN": 0.7, "HSE06": 0.49, "DD-PBE0": 0.07, "HISS": 0.25, "HSE06, relaxed": 0.48}, "that_level_with_the_lower_of_H⁻_and_a_hydroxyl_beside_two_trapped_electrons_eV": {"r²SCAN": 0.49, "HSE06": 0.28, "DD-PBE0": -0.13, "HISS": 0.06, "HSE06, relaxed": 0.27}, "methods_agree_on_that_one's_sign": false, "diffusivity": {"100 °C": {"log10_of_D_in_cm²/s": {"r²SCAN": -13.4, "HSE06": -14.5, "DD-PBE0": -15.1, "HISS": -17.0, "HSE06, relaxed": -14.6}, "range_in_decades": 3.6, "log10_of_D_at_the_edge": {"r²SCAN": -13.4, "HSE06": -14.5, "DD-PBE0": -18.4, "HISS": -17.0, "HSE06, relaxed": -14.6}, "proton's_over_deuteron's_in_r²SCAN": 1.7}, "200 °C": {"log10_of_D_in_cm²/s": {"r²SCAN": -10.9, "HSE06": -11.7, "DD-PBE0": -12.1, "HISS": -13.7, "HSE06, relaxed": -11.7}, "range_in_decades": 2.8, "log10_of_D_at_the_edge": {"r²SCAN": -10.9, "HSE06": -11.7, "DD-PBE0": -14.6, "HISS": -13.7, "HSE06, relaxed": -11.7}, "proton's_over_deuteron's_in_r²SCAN": 1.7}, "300 °C": {"log10_of_D_in_cm²/s": {"r²SCAN": -9.4, "HSE06": -10.0, "DD-PBE0": -10.3, "HISS": -11.5, "HSE06, relaxed": -10.0}, "range_in_decades": 2.1, "log10_of_D_at_the_edge": {"r²SCAN": -9.4, "HSE06": -10.0, "HSE06, relaxed": -10.0}, "proton's_over_deuteron's_in_r²SCAN": 1.7}, "400 °C": {"log10_of_D_in_cm²/s": {"r²SCAN": -8.4, "HSE06": -8.8, "DD-PBE0": -9.0, "HISS": -10.0, "HSE06, relaxed": -8.8}, "range_in_decades": 1.7, "log10_of_D_at_the_edge": {"r²SCAN": -8.4, "HSE06": -8.8, "DD-PBE0": -10.6, "HISS": -10.1, "HSE06, relaxed": -8.8}, "proton's_over_deuteron's_in_r²SCAN": 1.6}}, "Arrhenius_fit_of_D": {"activation_energy_eV": {"r²SCAN": 0.83, "HSE06": 0.96, "DD-PBE0": 1.01, "HISS": 1.16, "HSE06, relaxed": 0.96}, "log10_of_D0_in_cm²/s": {"r²SCAN": -2.1, "HSE06": -1.6, "DD-PBE0": -1.4, "HISS": -1.4, "HSE06, relaxed": -1.6}}, "notes": ["The defect was undone at 40 minima of charge +1, and the film gained under 0.05 eV at each."], "run_times": ["rough r²SCAN relaxations of a search, in our DFT code, 46 runs (150 atoms): 31 to 235 s each on 4 vCPUs (AMD EPYC, Intel Xeon).", "rough r²SCAN searches for saddles, from guesses or nudged elastic bands, with their descents, in our DFT code, 322 runs (151 atoms): 63 to 4,726 s each on 4 vCPUs (AMD EPYC, Intel Xeon).", "rough r²SCAN nudged elastic bands with twice the images, and their saddles and descents, in our DFT code (151 atoms): 447 s on 8 vCPUs (AMD EPYC).", "r²SCAN relaxation and single point, in our DFT code, 7 runs (151 atoms): 157 to 598 s each on 8 vCPUs (AMD EPYC, Intel Xeon).", "single points in HSE06, DD-PBE0, HISS, with the search for lower states, in our DFT code, 15 runs (151 atoms): 36 to 58 s each on one H100.", "HSE06 relaxation and single point, in our DFT code, 5 runs (151 atoms): 21 to 29 s each on one H100.", "the whole cell's rough r²SCAN force constants, by finite differences, in our DFT code, 19 runs (151 atoms): 105 to 247 s each on one H100.", "single points in HSE06, DD-PBE0, HISS, with the search for lower states, in our DFT code, 4 runs (151 atoms): 582 to 1,861 s each on 16 vCPUs (AMD EPYC, Intel Xeon).", "HSE06 relaxation and single point, in our DFT code, 2 runs (151 atoms): 344 to 886 s each on 16 vCPUs (AMD EPYC, Intel Xeon).", "r²SCAN saddle search and single point, in our DFT code, 12 runs (151 atoms): 152 to 518 s each on 8 vCPUs (AMD EPYC, Intel Xeon).", "HSE06 saddle search and single point, in our DFT code, 10 runs (151 atoms): 21 to 38 s each on one H100.", "HSE06 saddle search and single point, in our DFT code, 2 runs (151 atoms): 514 to 1,266 s each on 16 vCPUs (AMD EPYC, Intel Xeon).", "the molecule H₂ in each method, in our DFT code (2 atoms): 46 s on one H200."]}